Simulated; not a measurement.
{"formula": "Hg2CdSe2S", "space_group": "Cmc2_1", "property": "electric field gradients and quadrupole couplings", "method": {"name": "r²SCAN+rVV10", "program": "dft", "known_error": "These runs use's own PAW data, which differ from the ground state's."}, "notes": ["The gradients are for atoms at rest. Vzz is the tensor's principal value of largest size. A coupling is the size of eQVzz/h, for the isotope's tabulated quadrupole moment Q (Stone, IAEA, INDC(NDS)-0833, 2021).", "Spin–orbit coupling is left out, which can move the gradients at and beside Hg. In our tests it moved some heavy elements' by next to nothing, and Bi's in Bi₂Se₃ by over half.", "We haven't compared a gradient at Hg with measurement, so the known error doesn't cover it."], "caution": "Some of these results are doubtful; see the notes after them.", "values": {"sites": {"Hg": {"Vzz_1e21_V_per_m2": -3.31, "asymmetry": 0.65, "Vzz_axis": "towards a neighbouring S", "isotope": "201Hg", "quadrupole_coupling_size_MHz": 31.0, "highest_NQR_line_MHz": 16.5}, "Cd": {"Vzz_1e21_V_per_m2": -1.93, "asymmetry": 0.95}, "Se": {"Vzz_1e21_V_per_m2": -5.64, "asymmetry": 0.16}, "S": {"Vzz_1e21_V_per_m2": 2.34, "asymmetry": 0.94, "isotope": "33S", "quadrupole_coupling_size_MHz": 3.93, "highest_NQR_line_MHz": 2.24}}}, "structure": {"cell": {"a": 12.827, "b": 7.4, "c": 6.985}, "sites": [["Hg", "8b", 0.1619, 0.1725, 0], ["Cd", "4a", 0, 0.343, 0.4816], ["Se", "8b", 0.1639, 0.1688, 0.6178], ["S", "4a", 0, 0.3399, 0.1189]], "relaxed_in": "r²SCAN+rVV10", "starting_structure": "a calculated one from the Alexandria database"}, "ground_state": {"method": "r²SCAN+rVV10", "program": "dft", "energy_above_hull_meV_per_atom": 39, "magnetic_order": "none"}, "notes_on_the_results": {"notes": ["Where the asymmetry is near 1, Vzz's sign and axis say little.", "The remaining notes are on the crystal's structure and ground state.", "In r²SCAN+rVV10, a gap as narrow as this crystal's is often half the real one, or less."]}, "run_times": {"this_property": ["r²SCAN+rVV10 single point with electric field gradients (12 atoms, 640 k-points): 2.5 min on 4 vCPUs (Intel Xeon).", "r²SCAN+rVV10 single point with electric field gradients on a coarser k-mesh as a check (12 atoms, 256 k-points): 96 s on 4 vCPUs (Intel Xeon).", "Together these used 17 vCPU-minutes."]}}